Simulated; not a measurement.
{"formula": "Zr2AtBr5", "space_group": "Amm2", "property": "electric field gradients and quadrupole couplings", "method": {"name": "r²SCAN+rVV10", "program": "dft", "known_error": "In our tests on 74 crystals, 83 quadrupole couplings of various elements lay typically 10% from the measured ones, and within 25% four times in five, though small ones can be far off."}, "notes": ["The gradients are for atoms at rest. Vzz is the tensor's principal value of largest size. A coupling is the size of eQVzz/h, for the isotope's tabulated quadrupole moment Q (Stone, IAEA, INDC(NDS)-0833, 2021). A site's number counts its element's sites in the structure's order.", "Spin–orbit coupling is left out, which can move the gradients at and beside At. In our tests it moved some heavy elements' by next to nothing, and Bi's in Bi₂Se₃ by over half.", "We haven't compared a gradient at At with measurement, so the known error doesn't cover it.", "The remaining notes are on the crystal's structure and ground state.", "Nearly all the compounds of At from which the hull is built are copies of like elements' compounds, so a missing competing phase is likelier than usual.", "Spin–orbit coupling, left out unless a result names it, is strong in At. In our r²SCAN tests it raised four astatides' formation energies by 0.2 eV per At atom, lowered KAtF₄'s by as much, and narrowed the astatides' gaps by up to 0.9 eV."], "caution": "Some of these results are doubtful; see the notes after them.", "values": {"sites": {"Zr": {"Vzz_1e21_V_per_m2": -12.5, "asymmetry": 0.16, "isotope": "91Zr", "quadrupole_coupling_size_MHz": 53.1, "highest_NQR_line_MHz": 15.8}, "At": {"Vzz_1e21_V_per_m2": 43.2, "asymmetry": 0.97}, "Br1": {"Vzz_1e21_V_per_m2": -10.1, "asymmetry": 0.76, "Vzz_axis": "along b", "isotope": "79Br", "quadrupole_coupling_size_MHz": 75.6, "highest_NQR_line_MHz": 41.3}, "Br2": {"Vzz_1e21_V_per_m2": -10.9, "asymmetry": 0.5, "Vzz_axis": "at 89° to its shortest bond (to Zr)", "isotope": "79Br", "quadrupole_coupling_size_MHz": 81.6, "highest_NQR_line_MHz": 42.5}, "Br3": {"Vzz_1e21_V_per_m2": -8.76, "asymmetry": 0.77, "Vzz_axis": "at 89° to its shortest bond (to Zr)", "isotope": "79Br", "quadrupole_coupling_size_MHz": 65.4, "highest_NQR_line_MHz": 35.8}}}, "structure": {"cell": {"a": 6.309, "b": 11.714, "c": 7.123}, "sites": [["Zr", "4c", 0.2629, 0, 0], ["At", "2a", 0, 0, 0.3512], ["Br", "2b", 0.5, 0, 0.6854], ["Br", "4d", 0, 0.1585, 0.8453], ["Br", "4e", 0.5, 0.168, 0.1443]], "relaxed_in": "r²SCAN+rVV10", "starting_structure": "a guess, made by putting other elements into another crystal's structure, with its cell estimated from like compounds, by learned potentials and a fit to DFT's volumes"}, "ground_state": {"method": "r²SCAN+rVV10", "program": "dft", "energy_above_hull_meV_per_atom": 7, "magnetic_order": "none"}, "notes_on_the_results": {"notes": ["By Löwdin's projections, Br1's p orbital along the axis of Vzz holds 1.84 electrons, and the two across it 1.74 each on average; Br2's p orbital along the axis of Vzz holds 1.85 electrons, and the two across it 1.75 each on average; Br3's p orbital along the axis of Vzz holds 1.83 electrons, and the two across it 1.74 each on average. These counts move charge from anions to cations, so they compare only between sites with like neighbours, and to about 0.03 electron. In our tests an imbalance of under 0.2 electron followed the gradient poorly.", "Where the asymmetry is near 1, Vzz's sign and axis say little.", "The remaining notes are on the crystal's structure and ground state.", "In r²SCAN+rVV10, a gap as narrow as this crystal's is often half the real one, or less."]}, "run_times": {"this_property": ["r²SCAN+rVV10 single point with electric field gradients (8 atoms, 160 k-points): 19 s on 4 vCPUs (AMD EPYC).", "r²SCAN+rVV10 single point (8 atoms, 160 k-points): 28 s on 4 vCPUs (AMD EPYC).", "Together these used 3.1 vCPU-minutes."]}}